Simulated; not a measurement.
{"formula": "Zn2V2O7", "space_group": "C2/m", "property": "shifts of the vibrations at Γ with pressure", "method": {"name": "harmonic modes at Γ, from force constants by perturbation theory in r²SCAN, in cells with 2% less and more volume, with the shape and atoms relaxed", "program": "The DFT code, with our own scripts for the modes and their slopes", "known_error": "In our tests on 14 insulators without moments, half of 62 measured slopes, all under 10 cm⁻¹ per GPa, were met within 0.4, and nine in ten within 1.1."}, "notes": ["A Grüneisen parameter is −d ln ν/d ln V, and a slope is that times the frequency over the bulk modulus, both at zero pressure and 0 K.", "Under 50 cm⁻¹ neither a Grüneisen parameter nor a slope counts as a value, since a small error in the forces can change them much.", "In our tests, two codes' Grüneisen parameters differed by up to 0.15 for lines above 170 cm⁻¹, and mostly by up to 0.4 for those from 90 to 150, and none under 90 was compared. For a line near 90 cm⁻¹ that pressure softens fast, they were −5.9 and −4.4.", "Polar modes are taken at their transverse frequencies.", "The cell's angles change too, so the axes' changes needn't add up to the volume's.", "Wavevectors q are in the reciprocal axes of the conventional cell.", "The remaining notes are on the crystal's structure and ground state.", "In our tests on thirteen oxides of pentavalent V, the gap in r²SCAN was from 13% narrower than the measured one to 30% wider, and more often wider."], "caution": "Some of these results are doubtful; see the notes after them.", "structure": {"cell": {"a": 6.576, "b": 8.436, "c": 4.98, "beta": 105.38}, "sites": [["Zn", "4g", 0, 0.3145, 0], ["V", "4i", 0.2353, 0, 0.4005], ["O", "2c", 0, 0, 0.5], ["O", "4i", 0.4223, 0, 0.7234], ["O", "8j", 0.2224, 0.1672, 0.2091]], "relaxed_in": "r²SCAN", "starting_structure": "a calculated one from the Materials Project"}, "values": {"highest_mode_slope_cm-1_per_GPa": 1.8, "highest_mode_gruneisen_parameter": 0.16, "least_gruneisen_parameter_of_modes_from_50_cm-1": null, "modes": [{"frequency_cm-1": 40, "symmetry": "Au", "allowed_in": "infrared", "gruneisen_parameter": null, "slope_cm-1_per_GPa": null, "kinetic_energy_and_motion": "O 85%; bends V₂O₇ groups"}, {"frequency_cm-1": 42, "symmetry": "Bu", "allowed_in": "infrared", "gruneisen_parameter": null, "slope_cm-1_per_GPa": null, "kinetic_energy_and_motion": "O 42%, V 33%, Zn 25%; bends V₂O₇ groups"}, {"frequency_cm-1": 63, "symmetry": "Bg", "allowed_in": "Raman", "gruneisen_parameter": 27.3, "slope_cm-1_per_GPa": 20.7, "kinetic_energy_and_motion": "Zn 86%; stretches Zn–O"}, {"frequency_cm-1": 98, "symmetry": "Bu", "allowed_in": "infrared", "gruneisen_parameter": null, "slope_cm-1_per_GPa": null, "kinetic_energy_and_motion": "O 64%, Zn 36%; stretches Zn–O"}, {"frequency_cm-1": 115, "symmetry": "Bg", "allowed_in": "Raman", "gruneisen_parameter": -1.4, "slope_cm-1_per_GPa": -1.9, "kinetic_energy_and_motion": "O 64%, V 19%, Zn 17%; turns V₂O₇ groups"}, {"frequency_cm-1": 151, "symmetry": "Bg", "allowed_in": "Raman", "gruneisen_parameter": 1.6, "slope_cm-1_per_GPa": 3.0, "kinetic_energy_and_motion": "Zn 78%, O 21%"}, {"frequency_cm-1": 163, "symmetry": "Ag", "allowed_in": "Raman", "gruneisen_parameter": -0.3, "slope_cm-1_per_GPa": -0.6, "kinetic_energy_and_motion": "Zn 69%, O 19%"}, {"frequency_cm-1": 179, "symmetry": "Au", "allowed_in": "infrared", "gruneisen_parameter": -0.75, "slope_cm-1_per_GPa": -1.6, "kinetic_energy_and_motion": "O 79%, Zn 20%; bends V₂O₇ groups"}, {"frequency_cm-1": 184, "symmetry": "Bu", "allowed_in": "infrared", "gruneisen_parameter": -1.28, "slope_cm-1_per_GPa": -2.9, "kinetic_energy_and_motion": "O 44%, Zn 32%, V 23%"}, {"frequency_cm-1": 255, "symmetry": "Ag", "allowed_in": "Raman", "gruneisen_parameter": null, "slope_cm-1_per_GPa": null, "kinetic_energy_and_motion": "O 81%, V 18%; bends V₂O₇ groups"}, {"frequency_cm-1": 261, "symmetry": "Bg", "allowed_in": "Raman", "gruneisen_parameter": 0.32, "slope_cm-1_per_GPa": 1.0, "kinetic_energy_and_motion": "O 87%; bends V₂O₇ groups"}, {"frequency_cm-1": 286, "symmetry": "Bu", "allowed_in": "infrared", "gruneisen_parameter": 0.04, "slope_cm-1_per_GPa": 0.1, "kinetic_energy_and_motion": "O 81%, Zn 18%; bends V₂O₇ groups"}, {"frequency_cm-1": 291, "symmetry": "Ag", "allowed_in": "Raman", "gruneisen_parameter": null, "slope_cm-1_per_GPa": null, "kinetic_energy_and_motion": "O 67%, Zn 22%"}, {"frequency_cm-1": 296, "symmetry": "Au", "allowed_in": "infrared", "gruneisen_parameter": 0.13, "slope_cm-1_per_GPa": 0.5, "kinetic_energy_and_motion": "O 52%, Zn 28%, V 20%; stretches Zn–O"}, {"frequency_cm-1": 319, "symmetry": "Bu", "allowed_in": "infrared", "gruneisen_parameter": -0.39, "slope_cm-1_per_GPa": -1.5, "kinetic_energy_and_motion": "O 66%, V 24%; bends V₂O₇ groups"}, {"frequency_cm-1": 330, "symmetry": "Ag", "allowed_in": "Raman", "gruneisen_parameter": null, "slope_cm-1_per_GPa": null, "kinetic_energy_and_motion": "O 68%, V 28%; bends V₂O₇ groups"}, {"frequency_cm-1": 340, "symmetry": "Bg", "allowed_in": "Raman", "gruneisen_parameter": 1.3, "slope_cm-1_per_GPa": 5.4, "kinetic_energy_and_motion": "O 53%, V 37%; bends V₂O₇ groups"}, {"frequency_cm-1": 345, "symmetry": "Au", "allowed_in": "infrared", "gruneisen_parameter": 0.54, "slope_cm-1_per_GPa": 2.3, "kinetic_energy_and_motion": "O 94%; bends V₂O₇ groups"}, {"frequency_cm-1": 383, "symmetry": "Ag", "allowed_in": "Raman", "gruneisen_parameter": 0.3, "slope_cm-1_per_GPa": 1.4, "kinetic_energy_and_motion": "O 59%, V 37%; bends V₂O₇ groups"}, {"frequency_cm-1": 390, "symmetry": "Bu", "allowed_in": "infrared", "gruneisen_parameter": 1.06, "slope_cm-1_per_GPa": 5.0, "kinetic_energy_and_motion": "O 90%; bends V₂O₇ groups"}, {"frequency_cm-1": 404, "symmetry": "Bg", "allowed_in": "Raman", "gruneisen_parameter": 1.16, "slope_cm-1_per_GPa": 5.7, "kinetic_energy_and_motion": "O 94%; stretches Zn–O"}, {"frequency_cm-1": 485, "symmetry": "Au", "allowed_in": "infrared", "gruneisen_parameter": 0.98, "slope_cm-1_per_GPa": 5.8, "kinetic_energy_and_motion": "O 92%; bends V₂O₇ groups"}, {"frequency_cm-1": 488, "symmetry": "Ag", "allowed_in": "Raman", "gruneisen_parameter": 0.37, "slope_cm-1_per_GPa": 2.2, "kinetic_energy_and_motion": "V 58%, O 42%; stretches V–O symmetrically"}, {"frequency_cm-1": 626, "symmetry": "Bu", "allowed_in": "infrared", "gruneisen_parameter": -0.28, "slope_cm-1_per_GPa": -2.1, "kinetic_energy_and_motion": "O 87%; stretches V–O"}, {"frequency_cm-1": 780, "symmetry": "Bu", "allowed_in": "infrared", "gruneisen_parameter": 0.12, "slope_cm-1_per_GPa": 1.1, "kinetic_energy_and_motion": "O 62%, V 37%; stretches V–O antisymmetrically"}, {"frequency_cm-1": 793, "symmetry": "Ag", "allowed_in": "Raman", "gruneisen_parameter": -0.03, "slope_cm-1_per_GPa": -0.3, "kinetic_energy_and_motion": "O 74%, V 26%; stretches V–O antisymmetrically"}, {"frequency_cm-1": 799, "symmetry": "Au", "allowed_in": "infrared", "gruneisen_parameter": -0.22, "slope_cm-1_per_GPa": -2.1, "kinetic_energy_and_motion": "O 66%, V 34%; stretches V–O antisymmetrically"}, {"frequency_cm-1": 881, "symmetry": "Bg", "allowed_in": "Raman", "gruneisen_parameter": 0.26, "slope_cm-1_per_GPa": 2.7, "kinetic_energy_and_motion": "O 69%, V 30%; stretches V–O antisymmetrically"}, {"frequency_cm-1": 894, "symmetry": "Ag", "allowed_in": "Raman", "gruneisen_parameter": 0.22, "slope_cm-1_per_GPa": 2.3, "kinetic_energy_and_motion": "O 91%; stretches V–O"}, {"frequency_cm-1": 924, "symmetry": "Bu", "allowed_in": "infrared", "gruneisen_parameter": 0.16, "slope_cm-1_per_GPa": 1.8, "kinetic_energy_and_motion": "O 99%; stretches V–O"}], "bulk_modulus_GPa": 83, "percent_change_of_axes_for_1_percent_of_volume": {"a": 0.99, "b": 0.06, "c": 0.23}}, "measured": ["Measured on Zn2V2O7 (C2/c): bulk modulus 58 GPa (powder, synchrotron XRD under pressure)."], "ground_state": {"method": "r²SCAN", "program": "dft", "energy_above_hull_meV_per_atom": 23, "magnetic_order": "none"}, "notes_on_the_results": {"notes": ["The lines at 40, 42, 98, 255, 291 and 330 cm⁻¹ move too unevenly on the two sides to have a single slope. Squeezing and stretching give Grüneisen parameters of 14.60 and 2.02 at 40 cm⁻¹; 52.30 and −4.70 at 42 cm⁻¹; 5.86 and −4.73 at 98 cm⁻¹; 2.05 and 1.05 at 255 cm⁻¹; 0.07 and −0.49 at 291 cm⁻¹; 1.59 and 0.89 at 330 cm⁻¹. Any other figure for such a line is the mean of the two sides', and counts as no value.", "Its harmonic spectrum, by frozen waves, has a mode of 75i cm⁻¹ at q = (0, 0, 1/2), so the crystal may distort at 0 K, and all of this is for the undistorted structure.", "The remaining notes are on the crystal's structure and ground state.", "The crystal lies 23 meV per atom above another structure of this formula, one from the Materials Project in space group C2/c."]}, "run_times": {"this_property": ["r²SCAN relaxation in a fixed cell, 6 runs (11 atoms, 288 k-points): from 13 s (4 steps) to 20 s (5 steps) on 16 vCPUs, summing to 97 s.", "r²SCAN relaxation in a fixed cell, 3 runs (11 atoms, 288 k-points): from 29 s (5 steps) to 57 s (4 steps) on 4 vCPUs (Intel Xeon), summing to 2.1 min.", "r²SCAN DFPT Γ-point phonons with their ground state, 3 runs (11 atoms, 128 k-points): 21 to 26 s each on 16 vCPUs (AMD EPYC), summing to 72 s.", "Together these used 53 vCPU-minutes."]}}